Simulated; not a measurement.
{"formula": "Sr3NpO6", "space_group": "R-3", "property": "Bader charges", "method": {"name": "r²SCAN+U (U = 1 eV on Np), with Bader's analysis of the density", "program": "our DFT code", "known_error": "In our tests on over 100 crystals, our DFT code's and VASP's mean charges of an element differed by 0.01 e in the median, and by about 0.3 e at most, in perchlorates, where our DFT code's match a calculation with all the electrons."}, "notes": ["A Bader charge is not an oxidation state: in a salt it's usually smaller, and in an alloy it also counts how the atoms share the space.", "Our own script averages the atoms' charges, and gives any maximum of the density on a bond between two like atoms of a non-metal or metalloid to those atoms.", "The values leave out spin–orbit coupling.", "The remaining notes are on the crystal's structure and ground state.", "The ground state's moments on neptunium are the spins alone, without the orbital moments that spin–orbit coupling brings. The real moments on neptunium, and their order, may be quite different, or they may vanish.", "With spin–orbit coupling a gap in r²SCAN+U is usually too narrow, so it needn't be nearer the real one than the gap without.", "r²SCAN+U can choose the wrong magnetic order, or give one to a crystal that really has none."], "caution": "The crystal's structure or ground state is in some doubt; see the notes after the results.", "structure": {"cell": {"a": 10.07, "c": 11.851}, "sites": [["Sr", "18f", 0.038, 0.2678, 0.2101], ["Np", "3a", 0, 0, 0], ["Np", "3b", 0, 0, 0.5], ["O", "18f", 0.0256, 0.1749, 0.8935], ["O", "18f", 0.0287, 0.1889, 0.4079]], "relaxed_in": "r²SCAN+U (U = 1 eV on Np)", "starting_structure": "a calculated one from the Alexandria database"}, "values": {"mean_charges_e": {"Sr": 1.61, "Np": 2.78, "O": -1.27}, "mean_basin_volumes_Å3": {"Sr": 17.9, "Np": 14.2, "O": 17.6}}, "ground_state": {"method": "r²SCAN+U", "program": "our DFT code", "energy_above_hull_meV_per_atom": 0, "magnetic_order": "ferrimagnetic", "kind_of_order_is_decided_in_this_method": false}, "notes_on_the_results": {"notes": ["The remaining notes are on the crystal's structure and ground state.", "The magnetic order is undecided, since the lowest states are too close to rank with confidence. Its opposed Np moments are equal, as in an antiferromagnet, and it counts as ferrimagnetic only because no symmetry relates their sites."]}, "run_times": {"this_property": ["Our DFT code, r²SCAN+U single point with Bader charges (20 atoms, 112 k-points, spin-polarised): 34 s on 16 vCPUs (Intel Xeon)."]}}